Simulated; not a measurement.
{"formula": "BaIr2GaGe", "space_group": "I4mm", "property": "Bader charges", "method": {"name": "r²SCAN, with Bader's analysis of the density", "program": "our DFT code", "known_error": "In our tests on over 100 crystals, our DFT code's and VASP's mean charges of an element differed by 0.01 e in the median, and by about 0.3 e at most, in perchlorates, where our DFT code's match a calculation with all the electrons."}, "notes": ["A Bader charge is not an oxidation state: in a salt it's usually smaller, and in an alloy it also counts how the atoms share the space.", "Our own script averages the atoms' charges, and gives any maximum of the density on a bond between two like atoms of a non-metal or metalloid to those atoms.", "Electrons between the atoms, as in an electride, count as an atom's unless the density has a maximum there.", "The values leave out spin–orbit coupling."], "structure": {"cell": {"a": 4.292, "c": 11.311}, "sites": [["Ba", "2a", 0, 0, 0], ["Ir", "4b", 0, 0.5, 0.2472], ["Ga", "2a", 0, 0, 0.3559], ["Ge", "2a", 0, 0, 0.6436]], "relaxed_in": "r²SCAN", "starting_structure": "a calculated one from the Open Quantum Materials Database"}, "values": {"mean_charges_e": {"Ba": 1.3, "Ir": -0.84, "Ga": 0.28, "Ge": 0.11}, "mean_basin_volumes_Å3": {"Ba": 24.8, "Ir": 22.4, "Ga": 16.6, "Ge": 18.1}}, "ground_state": {"method": "r²SCAN", "program": "our DFT code", "energy_above_hull_meV_per_atom": 25, "magnetic_order": "none"}, "run_times": {"this_property": ["Our DFT code, r²SCAN single point with Bader charges (5 atoms, 864 k-points): 27 s on 4 vCPUs (AMD EPYC)."]}}